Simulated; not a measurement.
{"material": "amorphous Ta₅₉Y₃₅Ti₆ oxide", "nominal_atomic_percent": {"O": 67.95, "Ta": 18.91, "Ti": 1.92, "Y": 11.22}, "how_its_cells_were_made": "The learned potential PET-MAD-S 1.6 cooled 6 melts of about 100 atoms (starting temperature 3900 to 4500 K) at 87 to 99 K/ps, with its pressure corrected to DFT's, to 45% of their starting temperature, and then to 300 K in a few ps. VASP, in r²SCAN+rVV10 without spin, then relaxed each glass's atoms and volume at 0 K. Springs kept the hot anions from pairing. So fast a quench leaves more disorder than a real glass has, and the composition may really crystallise or unmix.", "cell": "Number 5 of 6. One cell's values scatter about the glass's.", "atoms_in_the_cell": {"O": 68, "Ta": 19, "Ti": 2, "Y": 11}, "structure": {"method": "A learned potential's quench, last relaxed in r²SCAN+rVV10 by our DFT code.", "cubic_cell_side_angstrom": 10.837, "positions_angstrom": {"O": [[0.17, 8.63, 4.62], [0.42, 10.78, 8.27], [9.78, 9.35, 6.62], [3.9, 6.13, 10.58], [3.4, 7.96, 5.1], [0.17, 1.64, 1.77], [10.71, 3.57, 4.99], [3.48, 3.45, 10.43], [7.0, 6.21, 8.0], [7.46, 9.61, 8.2], [0.9, 5.95, 5.79], [9.39, 9.45, 2.96], [9.16, 3.47, 2.9], [6.04, 5.19, 10.17], [1.13, 4.62, 0.89], [4.65, 4.63, 8.18], [5.1, 2.57, 5.05], [8.85, 1.4, 8.89], [9.22, 9.75, 9.92], [1.13, 10.41, 10.56], [1.69, 7.0, 2.59], [6.08, 8.19, 4.42], [4.67, 1.74, 8.74], [6.03, 10.63, 10.03], [6.59, 2.19, 2.93], [6.59, 1.2, 7.11], [8.4, 1.45, 0.96], [6.4, 4.65, 2.44], [4.05, 2.1, 2.62], [4.79, 5.05, 4.4], [0.92, 2.68, 10.01], [9.72, 5.05, 9.33], [0.5, 0.7, 4.75], [3.27, 0.76, 0.42], [10.09, 3.49, 7.39], [1.82, 2.15, 6.98], [10.51, 7.4, 8.24], [2.59, 8.23, 0.44], [1.3, 6.34, 10.22], [9.06, 0.85, 6.41], [4.41, 7.23, 2.84], [3.7, 10.5, 4.87], [7.26, 3.65, 8.44], [1.66, 8.64, 6.99], [10.55, 8.28, 0.88], [9.06, 0.97, 3.82], [1.59, 4.72, 8.18], [7.37, 7.38, 2.48], [6.07, 10.41, 3.35], [5.79, 8.04, 9.63], [9.86, 6.42, 3.11], [2.66, 4.02, 5.46], [7.94, 9.71, 4.93], [1.66, 2.61, 3.48], [3.26, 7.62, 8.62], [8.11, 7.25, 10.34], [3.24, 4.82, 2.21], [3.61, 10.32, 8.11], [9.14, 6.9, 5.94], [7.03, 5.92, 4.98], [4.07, 9.78, 2.11], [4.91, 7.03, 6.98], [1.14, 9.9, 2.45], [6.07, 2.65, 0.36], [5.4, 9.51, 6.72], [8.24, 4.39, 0.34], [7.76, 3.29, 5.72], [7.38, 9.67, 1.17]], "Ta": [[2.5, 6.13, 0.96], [1.14, 3.87, 6.54], [9.89, 10.27, 4.87], [9.46, 10.61, 8.14], [2.39, 9.95, 1.1], [8.49, 2.6, 7.42], [10.81, 7.91, 2.66], [5.11, 3.38, 9.69], [3.58, 8.59, 6.99], [4.46, 9.14, 3.86], [0.02, 7.54, 6.45], [7.89, 5.52, 9.62], [10.62, 2.19, 3.54], [7.38, 9.03, 10.19], [0.61, 4.53, 9.8], [5.59, 0.03, 8.16], [7.8, 3.06, 1.55], [4.91, 6.5, 8.95], [6.02, 6.31, 3.35]], "Ti": [[7.48, 9.1, 3.1], [5.11, 3.34, 3.34]], "Y": [[5.88, 4.5, 6.34], [9.98, 10.66, 1.01], [9.12, 5.09, 4.64], [2.23, 2.73, 1.36], [1.16, 8.38, 9.43], [5.5, 0.64, 1.33], [2.2, 1.14, 9.05], [7.14, 7.93, 6.44], [2.76, 5.89, 4.24], [2.88, 1.7, 4.99], [7.03, 1.11, 4.89]]}}, "density": {"method": "The volume that VASP's r²SCAN+rVV10 gave after the learned potential's quench.", "known_error": "It was 4% from the measured density (root mean square) in 45 oxide glasses and dense films.", "g_per_cm3": 7.31}, "thermal_conductivity": {"method": "Calculated by the harmonic theory of Allen and Feldman, in r²SCAN+rVV10 without spin, by our plane-wave PAW DFT code. That relaxed the cell's atoms again at its volume, to 0.003 eV/Å, and found its force constants by perturbation theory, at 500 eV and Γ. They were interpolated to 4×4×4 wavevectors, with the long-ranged forces of the Born charges. A mode's diffusivity sums its couplings to the others by the heat flux, and we gave that sum's delta function a Gaussian's standard deviation of 1.1 meV, which is four spacings of the lower half of the modes. The modes have Bose–Einstein statistics, and the structure is frozen at every temperature. Anharmonicity, the long free paths of sound waves, any electrons' heat and a film's interfaces are left out.", "known_error": "It usually reads low, and it failed its check on films. For about 55 bulk oxide glasses at room temperature, it gave a median 0.8 of the measured value, and 0.65 to 1.1 for eight in ten. About a quarter of those were measured as diffusivities, which we multiplied by our own heat capacities. For 19 oxide and nitride films the median was 0.8 too, but that range was 0.5 to 1.6, and it predicted the changes between one laboratory's films no better than assuming none. In–Zn and In–Ga–Zn oxides read 0.45 to 0.75, and no oxide of Hf or Zr could be checked. Other temperatures are nearly unchecked, and the cold values can be much lower still, as Si₃N₄'s was at 100 K.", "at_300_k_w_per_m_k": 0.799, "along_x_y_and_z_at_300_k_w_per_m_k": [0.761, 0.871, 0.766], "by_temperature_w_per_m_k": {"100 K": 0.411, "150 K": 0.557, "200 K": 0.664, "250 K": 0.742, "300 K": 0.799, "400 K": 0.872, "500 K": 0.913, "600 K": 0.938}}, "dielectric_response": {"method": "Perturbation theory in r²SCAN+rVV10 by our DFT code, on a shifted 2×2×2 mesh, with the ions' part from the harmonic modes at Γ. One soft mode can dominate that part in a cell.", "known_error": "These weren't themselves checked against measurements. In 356 oxide cells both constants were a median 2% above those of a method in VASP, whose static constant erred by about 25% against measured oxides. That one was 1.6 to 1.8 times too high for five of nine films with much La or Zr, and only 0.4 to 0.6 of the four highest measured constants, those of Nb₂O₅, SrTa₂O₆, LaLuO₃ and a bismuth borate.", "electronic_dielectric_constant": 4.41, "static_dielectric_constant": 19.7, "mean_born_charges_e": {"O": -2.43, "Ta": 5.85, "Ti": 4.45, "Y": 4.1}}, "run_times": ["r²SCAN+rVV10 relaxation, perturbation theory with a field and Allen–Feldman sums in our DFT code (100 atoms): 595 s on 16 vCPUs (AMD EPYC)."]}